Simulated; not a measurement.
{"step": "SiHBr* → SiBr* + H*", "face": "W(110)", "about": "Part of a network of reactions for the thermal atomic layer deposition of W on itself. The slab was cut from the crystal at rev-vdW-DF2's lattice (a = 3.172 Å), and is 6.7 Å thick, with its lowest 50% of atoms held. In rev-vdW-DF2's tests of this slab with Cl, CO and an adatom, a finer k-mesh than the energies' moved an energy of adsorption by up to 0.04 eV (2.1%), a wider cell (where the site was the same) by 0.010 eV (0.5%), and more held layers by 0.02 eV (0.8%), where the percentages are of those energies' mean size.", "method": "Plane-wave PAW DFT in our DFT code. rev-vdW-DF2 made the structures and vibrations, from starts that learned potentials proposed, and r²SCAN+rVV10, optB88-vdW and RPBE are single points on those structures. optB88-vdW is close kin to rev-vdW-DF2, so their agreement shows little, and RPBE has no dispersion, so it binds large fragments too weakly. A star marks what is adsorbed. Each fragment is alone in its cell on a clean face, where a film that grows is crowded and rough. Energies are electronic, with no zero-point energy unless they say so. The slab is W64, with its lowest 32 atoms held, in a cell of 1.14 nm² by 25 Å, with a dipole correction. Its k-mesh is 3×3 for structures and 3×3 for energies, which are extrapolated from a Gaussian smearing of 0.2 eV. Each energy had a search for lower electronic states. rev-vdW-DF2's also tested for a magnet, and the other methods have spin only where it found one. Wavenumbers are with the slab held still, so by the reduced mass the stretch of a bond to one of its atoms is too low, by up to about half where that atom is much the lighter. Reactants and products are each at their lowest found, and apart, from runs that aren't among those timed here. Atoms count as bonded within 1.22 times the sum of their covalent radii plus 0.1 Å, and hollows of different stacking aren't told apart.", "search": "The learned potential PET-MAD began 18 scans and 40 guesses with the bonds half made, and refined the lowest, which it also tried at 24 other places. Another learned potential climbed from 32 copies of the lowest tops. DFT tried 2 of the lowest paths, and a lower one may exist. Moves between sites and conformers are taken to be faster than the step. One calculator jumped between all these structures, which is the likely cause of any warning on its trajectory's energy.", "known_errors": ["Against 15 barriers of small molecules on Ru, Rh, Ir and NiAl, derived from measurements (three are those of functionals that match molecular beams, one of them RPBE), the mean absolute error was 0.41 eV (46% of the mean size) in rev-vdW-DF2, 0.50 (55%) in r²SCAN+rVV10, 0.35 (39%) in optB88-vdW and 0.16 (18%) in RPBE. On average rev-vdW-DF2 put the 7 from the gas 0.56 eV (77%) too low, the 5 splittings on the surface 0.29 eV (31%) too low and the 3 recombinations 0.28 eV (22%) too high. In rev-vdW-DF2, 29 differences between them of over 0.2 eV (0.87 on average) were 58% off, and 86% had the right sign. So rev-vdW-DF2 missed our pass mark (0.2 eV and 25%, with differences under 50% off and 85% right in sign). RPBE met it. Trends between faces are barely tested. No measured case had a halogen, a precursor or a large ligand, or was on Mo or a silicide.", "A random 162 steps were searched again on PET-MAD alone, about three times as hard and from another seed. In rev-vdW-DF2 its top was over 0.1 eV lower (about 14% of a typical barrier) in 24, and that much higher in 11. Only 10 of the lower ones were converged saddles that lead to the products, and those were at most 0.5 eV lower.", "As a test of the program alone, VASP made r²SCAN+rVV10 single points on the same structures for 1099 steps of smaller fragments without spin. Its barriers differed from our DFT code's by a mean 0.004 eV (0.6% of their mean size), and by at most 0.03."], "outcome": "The top is a saddle that was converged on DFT's forces, with a negative curvature along its mode. DFT relaxations from its two sides gave the structures before and after it. Those could stop at 0.05 eV/Å, so either may be a shelf and no true minimum.", "top_above_the_reactants_eV": {"rev-vdW-DF2": 0.02, "r²SCAN+rVV10": 0.02, "optB88-vdW": 0.03, "RPBE": 0.03, "range": "0.01 eV, of values near zero (0.01 eV without RPBE)"}, "reaction_energy_eV": {"rev-vdW-DF2": -0.5, "r²SCAN+rVV10": -0.58, "optB88-vdW": -0.49, "RPBE": -0.5, "range": "0.09 eV, 17% of their mean size (0.09 eV without RPBE)", "signs": "agree"}, "rates": {"about": "By transition-state theory, at kT/h over the highest in free energy of the top and the two sides, with no tunnelling, diffusion or count of equivalent paths. Where two fragments meet, a constant is per site, and is to be multiplied by both coverages. The adsorbate's atoms vibrate harmonically on a rigid slab, with imaginary modes and those under 50 cm⁻¹ raised to that, which understates the entropy of what is loosely bound.", "°C": [200, 300, 400], "forward": {"rev-vdW-DF2_zero_point_change_to_the_top_eV": -0.05, "rev-vdW-DF2_prefactor_over_the_top_at_300_°C_per_s": "6.7e+12", "log10_rate_constant_per_s": {"rev-vdW-DF2": [13.0, 13.1, 13.1], "r²SCAN+rVV10": [13.0, 13.1, 13.1], "optB88-vdW": [13.0, 13.0, 13.0], "RPBE": [13.0, 13.0, 13.0], "range": [0.0, 0.1, 0.1], "range_without_RPBE": [0.0, 0.1, 0.1]}}, "backward": {"rev-vdW-DF2_zero_point_change_to_the_top_eV": -0.05, "rev-vdW-DF2_prefactor_over_the_top_at_300_°C_per_s": "1.5e+13", "log10_rate_constant_per_s": {"rev-vdW-DF2": [8.0, 9.0, 9.7], "r²SCAN+rVV10": [7.1, 8.3, 9.1], "optB88-vdW": [8.0, 9.0, 9.7], "RPBE": [7.9, 8.9, 9.6], "range": [0.9, 0.7, 0.6], "range_without_RPBE": [0.9, 0.7, 0.6]}}}, "in_rev-vdW-DF2": {"apart": {"SiHBr*": "Si to 4 W; H to 1 W", "H*": "H to 3 W", "SiBr*": "Si to 4 W"}, "along_the_path": {"before": {"eV_against_the_top_on_the_structures_mesh": -0.02, "parting_Si1–H2_Å": 1.74, "bonded": "Si to 4 W; H to 1 W"}, "top": {"eV_against_the_top_on_the_structures_mesh": 0.0, "parting_Si1–H2_Å": 1.94, "bonded": "Si to 4 W; H to 1 W"}, "after": {"eV_against_the_top_on_the_structures_mesh": -0.49, "parting_Si1–H2_Å": 3.38, "bonded": "Si to 4 W; H to 3 W"}}, "at_the_top": {"bonds_to_the_slab_Å": {"Si1–W(s)": [2.46, 2.46, 2.75, 2.96], "H2–W(s)": [1.81]}, "own_bonds_Å": {"Si1–Br3": 2.23}, "bader_charge_e": -0.5, "bader_charges_e": {"Si1": 0.48, "H2": -0.35, "Br3": -0.63}, "work_function_eV": {"clean": 5.02, "with_it": 5.11}, "d_band_centre_of_the_bonded_atoms_when_clean_eV": 0.0, "largest_move_of_a_slab_atom_Å": 0.08, "wavenumbers_cm-1": "428i 29 47 136 148 254 383 507 1662", "structure_Å": "Si1 0.00 0.00 1.84; H2 -1.63 -1.05 1.72; Br3 -0.10 0.04 4.07; W(s) 1.73 -1.23 0.08; W(s) 0.86 1.41 0.01; W(s) -1.05 -1.29 0.03; W(s) -1.90 1.39 0.04"}}, "run_times": ["a search for a fragment's poses with the learned potential PET-MAD (67 atoms): 150 s on 16 vCPUs (Intel Xeon).", "a search for a step's saddles with the learned potential PET-MAD (67 atoms): 456 s on 16 vCPUs (Intel Xeon).", "rev-vdW-DF2 search for a saddle and its ends in our DFT code, with the learned potential PET-MAD choosing the steps (67 atoms): 901 s on 16 vCPUs (AMD EPYC).", "rev-vdW-DF2 relaxation of a slab in our DFT code (64 atoms): 78 s on 16 vCPUs (Intel Xeon).", "rev-vdW-DF2 single point on a slab in our DFT code, with a search for lower electronic states, 3 runs (64 to 67 atoms): 122 to 593 s each on 16 vCPUs (AMD EPYC, Intel Xeon).", "r²SCAN+rVV10 single point on a slab in our DFT code, with a search for lower electronic states, 2 runs (64 to 67 atoms): 133 to 151 s each on 16 vCPUs (AMD EPYC).", "optB88-vdW single point on a slab in our DFT code, with a search for lower electronic states, 2 runs (64 to 67 atoms): 45 to 58 s each on 16 vCPUs (AMD EPYC).", "RPBE single point on a slab in our DFT code, with a search for lower electronic states, 2 runs (64 to 67 atoms): 29 to 83 s each on 16 vCPUs (AMD EPYC, Intel Xeon).", "searches for saddles and their ends with a learned potential, and not DFT (67 atoms): 14 s on one shared H100.", "rev-vdW-DF2 force constants of an adsorbate by finite differences in our DFT code (67 atoms): 1,289 s on 16 vCPUs (Intel Xeon)."]}